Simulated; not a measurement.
{"formula": "Ge3(PO4)F3", "space_group": "R3", "property": "band gap under pressure", "method": {"name": "r²SCAN, from cells of slightly less and more volume with the shape and atoms relaxed, at 0 K", "program": "dft", "known_error": "In our tests of r²SCAN on nine mostly stiff crystals without moments, the gap's dE/d ln V was on average 1.0 eV from the measured one and its dE/dP 7 meV per GPa, though a soft crystal's error per GPa can be many times that."}, "notes": ["The remaining notes are on the crystal's structure and ground state.", "The gap in r²SCAN is typically 20 to 30% too narrow, by our tests."], "caution": "Some of these results are doubtful; see the notes after them.", "values": {"gap_slope_with_pressure_meV_per_GPa": -25.2, "gap_slope_with_log_volume_eV": 0.36, "least_direct_gap_slope_with_log_volume_eV": -0.5, "hydrostatic_bulk_modulus_GPa": 14.2}, "structure": {"cell": {"a": 11.607, "c": 4.557}, "sites": [["Ge", "9b", 0.1005, 0.5391, 0], ["P", "3a", 0, 0, 0.8659], ["O", "3a", 0, 0, 0.529], ["O", "9b", 0.0938, 0.9507, 0.9725], ["F", "9b", 0.1299, 0.3965, 0.0701]], "relaxed_in": "r²SCAN", "starting_structure": "a calculated one from the Open Quantum Materials Database"}, "ground_state": {"method": "r²SCAN", "program": "dft", "energy_above_hull_meV_per_atom": 24, "band_gap_eV": 4.83, "magnetic_order": "none"}, "notes_on_the_results": {"notes": ["With 2% less and more volume (steps of 0.02 in ln V), and the shape and atoms relaxed, the pressure changes by +0.30 and −0.26 GPa, which is a bulk modulus of 14.2 GPa. Each 1% of volume changes a by 0.41% and c by 0.18%.", "The r²SCAN gap changes by −7 meV when squeezed and by +7 meV when stretched, so dE/d ln V is 0.36 eV and dE/dP is −25.2 meV per GPa.", "The least direct gap changes by +11 meV when squeezed and by −9 meV when stretched, so its dE/d ln V is −0.50 eV and its dE/dP is 35.1 meV per GPa.", "A small strain leads to a lower energy, so the structure may be unstable, and these results are for it with its symmetry kept.", "A slope of under 1 eV in the volume is within the method's error, so even its sign is unsure.", "The remaining notes are on the crystal's structure and ground state.", "The crystal's relaxation moved far from the starting structure."]}, "run_times": {"this_property": ["r²SCAN relaxation in a fixed cell, 5 runs (11 atoms, 250 k-points): from 12 s (4 steps) to 17 s (6 steps) on 16 vCPUs (AMD EPYC), summing to 72 s.", "r²SCAN single point with band energies, 3 runs (11 atoms, bands at 35 k-points): from 11 s (54 k-points) to 13 s (56 k-points) on 4 vCPUs (AMD EPYC), summing to 35 s.", "Together these used 22 vCPU-minutes."]}}